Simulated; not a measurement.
{"formula": "Y2Ni15Ru2", "space_group": "R-3m", "property": "orbital make-up of the electronic states", "method": {"name": "r²SCAN, with Löwdin's projections of the states", "program": "our DFT code", "known_error": "In our tests on 61 crystals, our DFT code and VASP agreed within 0.05 eV on a centre and 1 point on a share nine times in ten, but another choice of orbitals often changes a share by 10 to 60% of itself, and typically moves a centre by 0.1 eV, or by 0.3 for an early metal's d and 0.7 for a metal's p."}, "notes": ["Our DFT code projects the states on free atoms' orbitals, made orthogonal by Löwdin's method, and our own script averages over energy, so counts and shares are approximate.", "A shell's centre is the mean energy of the middle 80% of its filled states, over all its element's atoms, and its marks are the means around their 10% and 90% points. Its count includes its share of the bonds, so a formally empty shell has one too.", "Energies are from the Fermi level, and states are counted down to −12 eV, or −17 for Y 4d. A shell may have gaps between its marks, so its centre is a mean and needn't be a level. Weight in a distant band can pull a mark far out, and the centre too.", "Densities of states are of both spins, and are converged to about 5%, except beside narrow peaks and in dips. Those at the Fermi level are averaged over about 0.1 eV, so beside a steep edge they take in its tail.", "The rest of the states lies in shells that aren't named, such as most elements' outer s, or in no orbital, as between the atoms. Most metals' empty p shells aren't projected on, so their neighbours' counts and shares take in part of that weight.", "The d shell of Y is wide enough to take in part of the neighbours' states, so its weight in the filled states and at the Fermi level can be too high.", "The remaining notes are on the crystal's structure and ground state.", "r²SCAN can give a metal moments that are too large, or that the real one lacks, and can choose the wrong order."], "caution": "The crystal's structure or ground state is in some doubt; see the notes after the results.", "values": {"filled_shells": {"Y 4d": {"electrons_per_atom": 2.2, "centre_eV": -2.79, "lower_mark_eV": -5.3, "upper_mark_eV": -0.8}, "Ni 3d": {"electrons_per_atom": 8.8, "centre_eV": -2.18, "lower_mark_eV": -4.0, "upper_mark_eV": -0.6}, "Ru 4d": {"electrons_per_atom": 7.4, "centre_eV": -3.03, "lower_mark_eV": -5.2, "upper_mark_eV": -0.5}}, "states_at_the_fermi_level_per_eV_per_atom": 0.97, "mean_states_per_eV_per_atom_in_ranges_from_the_fermi_level": {"−1.5 to 0 eV": 1.81, "−0.3 to 0 eV": 1.08, "0 to 0.3 eV": 0.9, "0 to 1.5 eV": 0.67}, "shares_at_the_fermi_level_percent": {"Ni 3d": 77, "Ru 4d": 11, "Y 4d": 4, "the rest": 9}, "states_at_the_fermi_level_per_eV_per_atom_of_its_element": {"Y 4d": 0.33, "Ni 3d": 0.94, "Ru 4d": 0.97}}, "structure": {"cell": {"a": 8.276, "c": 12.114}, "sites": [["Y", "6c", 0, 0, 0.3438], ["Ni", "9d", 0.5, 0, 0.5], ["Ni", "18f", 0.298, 0, 0], ["Ni", "18h", 0.1663, 0.8337, 0.4899], ["Ru", "6c", 0, 0, 0.0985]], "relaxed_in": "r²SCAN", "starting_structure": "a calculated one from the Alexandria database"}, "ground_state": {"method": "r²SCAN", "program": "our DFT code", "energy_above_hull_meV_per_atom": 33, "magnetic_order": "ferromagnetic"}, "notes_on_the_results": {"notes": ["Within 1.5 eV of the Fermi level the density of states, per eV and atom and averaged over about 0.1 eV, is highest (2.42) at −1.30 eV. Within 1.5 eV of the Fermi level it is lowest (0.45) at +1.25 eV.", "The remaining notes are on the crystal's structure and ground state.", "The ground state leaves out spin–orbit coupling, which is strong on Ru, and can change or remove the moments, and with them the order and any gap."]}, "run_times": {"this_property": ["Our DFT code, r²SCAN single point with density of states (19 atoms, 6×6×6 k-mesh, 11×11×11 k-mesh for the density of states, spin-polarised): 3.1 min on 16 vCPUs (Intel Xeon)."]}}